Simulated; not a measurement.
{"series": "Decomposition of M(CO)4 in the gas", "what_changes": "the metal M", "about": "These values are gathered from the members' own records, and the series may have further members that aren't given here. A pair of members is compared in the methods that have both. The methods disagree on it if two put it in opposite orders, each by more than any stated margin, and it's otherwise too close to tell if one is within that margin. Signs are counted likewise. A percentage is null where the mean size is within the margin. Agreement between methods doesn't show that they're right.", "quantities": [{"quantity": "log10 of the forward rate per second of the first step of decomposition, or of a ceiling on it, at 300 °C", "methods_and_checks": ["Single points in Gaussian bases in the DFT code, on PBE0-D3(BJ) structures, for the single steps that a search with the learned potential OrbMol-v2 found likeliest. Saddles have transition-state theory's rates, and bonds that break without one a ceiling, from rejoining at every collision. The rates are for 10 Pa of the vapour in 100 Pa of N2, and are forward ones alone, so less is lost where the products rejoin. Surfaces, chains and routes of several steps aren't counted, and can be far faster. Against 5 measured rates of silanes' and aluminium alkyls' eliminations at high pressure, the rates were off by a mean factor of 18.1 in ωB97M-V, 19.8 in PBE0-D3(BJ) and 86.0 in r²SCAN-D4. As free-energy barriers, in ωB97M-V, 8 differences between them of over 0.2 eV (0.68 on average) were 29% off, and 100% had the right sign. So ωB97M-V missed our pass mark (tenfold, with differences under 50% off and 85% right in sign). No transition metal's rate was checked, nor the slowing at low pressure."], "members": [{"member": "Co(CO)4", "note": "In ωB97M-V at 300 °C the fastest is Co(CO)4 → Co(CO)3 + CO, which has only a ceiling. Each channel is weighted by the share of the formula units that are in its reactant. Its own record has doubts.", "ωB97M-V": 5.0, "PBE0-D3(BJ)": 4.2, "r²SCAN-D4": 2.8, "ωB97M(2)": -0.1, "CCSD(T)": 3.4}, {"member": "Ni(CO)4", "note": "In ωB97M-V at 300 °C the fastest is Ni(CO)4 → Ni(CO)3 + CO, which has only a ceiling. It's for single molecules, with no oligomer counted. Its own record has doubts.", "ωB97M-V": 5.4, "PBE0-D3(BJ)": 4.7, "r²SCAN-D4": 3.6, "ωB97M(2)": 2.6, "CCSD(T)": 4.2}, {"member": "Ru(CO)4", "note": "In ωB97M-V at 300 °C the fastest is Ru3(CO)12 → Ru3(CO)11 + CO, which has only a ceiling. Each channel is weighted by the share of the formula units that are in its reactant. Its own record has doubts.", "ωB97M-V": 1.8, "PBE0-D3(BJ)": 3.7, "r²SCAN-D4": 4.1, "ωB97M(2)": 2.4}], "agreement": {"margin": 0.5, "all methods": {"on_each_member's_sign": {"agree": 2, "disagree": 0, "too_close_to_tell": 1}, "on_each_pair's_order": {"agree": 0, "disagree": 1, "too_close_to_tell": 2}}, "PBE0-D3(BJ) against ωB97M-V": {"on_each_member's_sign": {"agree": 3, "disagree": 0}, "on_each_pair's_order": {"agree": 1, "disagree": 0, "too_close_to_tell": 2}, "mean_difference": 0.133, "mean_absolute_difference_as_percent_of_the_mean_size": 27.9, "mean_absolute_difference_in_changes_between_members_as_percent_of_their_mean_size": 75.0}, "r²SCAN-D4 against ωB97M-V": {"on_each_member's_sign": {"agree": 3, "disagree": 0}, "on_each_pair's_order": {"agree": 0, "disagree": 1, "too_close_to_tell": 2}, "mean_difference": -0.567, "mean_absolute_difference_as_percent_of_the_mean_size": 51.6, "mean_absolute_difference_in_changes_between_members_as_percent_of_their_mean_size": 125.0}, "ωB97M(2) against ωB97M-V": {"on_each_member's_sign": {"agree": 2, "disagree": 0, "too_close_to_tell": 1}, "on_each_pair's_order": {"agree": 0, "disagree": 1, "too_close_to_tell": 2}, "mean_difference": -2.43, "mean_absolute_difference_as_percent_of_the_mean_size": 69.7, "mean_absolute_difference_in_changes_between_members_as_percent_of_their_mean_size": 158.3}, "CCSD(T) against ωB97M-V": {"on_each_member's_sign": {"agree": 2, "disagree": 0}, "on_each_pair's_order": {"agree": 0, "disagree": 0, "too_close_to_tell": 1}, "mean_difference": -1.4, "mean_absolute_difference_as_percent_of_the_mean_size": 26.9, "mean_absolute_difference_in_changes_between_members_as_percent_of_their_mean_size": null}}}]}